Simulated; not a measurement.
{"material": "amorphous SiO₂/largely crystalline HfO₂ with an oxide layer of 75% Dy and 25% Sm", "family": "dipole layers between amorphous silica and largely crystalline hafnia", "design": {"dopant": "Dy", "codopant": "Sm", "share": 25}, "added_cations_1e14_per_cm2": {"Dy": 5.44, "Sm": 1.81}, "method": "Learned potentials made this structure. NEP89 quenched the two films, and PET-MAD relaxed them, and then, with every mass set to 25 u, melted the middle of the stack at 5000 K, held it at 3200 K for 4.5 ps, cooled it to 1400 K in 9 ps and then to 100 K, and relaxed it. r²SCAN in our DFT code at 500 eV (PAW, Γ point, dipole correction) then relaxed it for up to 12 steps, towards 0.12 eV/Å. Atoms tagged 0 stayed where the potentials put them, and those tagged 2 moved as one body. The undoped stacks' and crystalline oxides' values were calculated beforehand in our DFT code, with the same PAW files. A threshold shift is the vacuum step of a blank, which is the same stack with a layer of HfO₂, less this stack's. The learned potential is poor for open 4f shells, so it melted Y in place of Dy, and only the DFT relaxation tells the two apart. There Dy is trivalent, with its 4f electrons held in the core, so their levels are left out of the gap. The learned potential is poor for open 4f shells, so it melted Y in place of Sm, and only the DFT relaxation tells the two apart. There Sm is trivalent, with its 4f electrons held in the core, so their levels are left out of the gap.", "check_against_measurements": "This method missed its check: for six elements, differences between mean shifts were 0.32 V off, where 0.25 was allowed and predicting no change gives 0.44. That supports a large change's direction, and not its size. The other quantities are unchecked. Measured with Dy alone, in other stacks: about −0.25 V from a 1 nm cap, of which an unknown share reached the interface (Van Elshocht et al., Journal of Vacuum Science and Technology B 27, 209, 2009). No measured shift was compared for Sm.", "limits": "There is no silicon channel, gate metal or fixed charge, and the layer was put at the interface by hand. The potentials have no explicit long-range electrostatics. PET-MAD's energies favour large dipoles more than r²SCAN's do, so it probably exaggerates differences between layers. The slab's free faces can set its gap. The melt's height is fixed by an assumed volume for each oxide, which the added thickness mostly repeats.", "note": "This is one small glass. Its step scatters from glass to glass by 0.6 to 1.2 V, depending on the layer, so only the mean of many is a prediction. A state's shares are as our DFT code divides it among the atoms, and another division would give other shares.", "caution": "Some of these results are doubtful; see the notes after them.", "zero_of_the_shifts": "The blank only adds HfO₂ to HfO₂, which should shift nothing, yet its vacuum step lies 0.26 ± 0.05 V from that of the stack with no layer, for an unknown cause. So the zero of these shifts is unsure by about that much, and those from the blank were mostly more negative than the measured ones.", "threshold_shift_of_all_cells_V": {"mean": -0.396, "standard_error": 0.062, "cells": 128, "mean_from_the_stack_with_no_layer": -0.131}, "r2SCAN": {"vacuum_step_hafnia_less_silica_eV": -0.175, "slab_gap_eV": 4.051, "highest_filled_state_shares": {"Si": 0.0, "O": 0.95, "Hf": 0.05, "Sm": 0.0, "Dy": 0.0}, "lowest_empty_state_shares": {"Si": 0.14, "O": 0.66, "Hf": 0.05, "Sm": 0.01, "Dy": 0.15}, "threshold_shift_V": -1.452, "largest_force_left_eV_per_angstrom": 0.113, "dopants": {"Dy": {"effective_coordination_number": 5.67, "oxygen_bond_angstrom": 2.286, "share_of_its_oxygens_on_Si": 0.56, "share_of_its_oxygens_on_Hf": 0.6}, "Sm": {"effective_coordination_number": 4.8, "oxygen_bond_angstrom": 2.324, "share_of_its_oxygens_on_Si": 0.22, "share_of_its_oxygens_on_Hf": 0.78}}, "Si_O_Si_bridges": 40, "oxygens_on_one_Si": 16, "O_O_bonds": 0}, "structure_from_the_learned_potentials": {"cell_angstrom": [10.5, 10.5, 29.0], "elements": "Si Si O O Si O O Si O Si Si Si O O O O Si Si O O O O Si O O O O O Si O Si O O O O O Si O Si O Si O O O O O O O O O Si O Si Si Si Si O Si O O O O O Si Si O O O O O O Si O O O O O O Hf O O O O O Hf O O Hf O Hf O O Hf O O O Hf Hf O Hf Hf O O Hf O O O O Hf Hf O Hf Hf Hf O O O O Hf O O O O O O O Hf O Hf Hf O O Hf O O O O Hf Hf Hf O Hf O O Sm O Dy O O O O O O Dy Dy Dy Dy O O O O Sm O Dy", "tags": "10011110111001011101001010100101101010011100011111101000111000010011101011221221211222222111112112122221121222212121111222111111212221212121112211111111111111111111", "positions_angstrom": [[9.188, 5.808, 11.325], [10.06, 7.42, 6.166], [2.42, 7.739, 7.304], [3.622, 8.161, 9.705], [8.79, 0.007, 15.799], [0.675, 3.466, 9.367], [4.638, 4.094, 12.536], [6.4, 3.985, 6.712], [6.956, 0.749, 10.903], [0.945, 0.707, 11.764], [6.325, 2.206, 11.536], [7.18, 6.887, 5.859], [9.618, 8.591, 7.217], [10.367, 9.93, 11.726], [2.889, 2.609, 8.228], [0.553, 9.181, 9.345], [0.764, 3.547, 10.988], [7.737, 3.669, 9.397], [6.654, 5.325, 5.769], [0.022, 4.872, 11.568], [2.307, 5.9, 5.508], [6.117, 7.909, 5.129], [3.678, 4.545, 11.34], [0.992, 3.598, 6.702], [2.319, 3.587, 11.518], [8.722, 7.001, 5.3], [3.267, 6.094, 11.394], [6.251, 1.048, 8.276], [8.091, 9.01, 7.582], [4.995, 1.587, 12.195], [3.432, 8.661, 8.154], [1.882, 0.604, 10.445], [9.406, 8.976, 15.757], [0.709, 1.144, 8.15], [6.443, 3.278, 10.32], [4.889, 4.062, 7.281], [0.243, 8.572, 10.831], [2.571, 5.163, 7.983], [4.986, 8.916, 5.754], [1.622, 8.034, 11.448], [1.459, 10.492, 8.996], [5.97, 4.911, 17.791], [0.806, 8.001, 5.262], [0.138, 6.085, 6.926], [6.625, 2.439, 6.131], [4.447, 10.247, 17.018], [8.416, 2.146, 9.229], [3.416, 8.457, 18.631], [0.048, 2.142, 11.564], [8.458, 4.914, 10.157], [3.195, 7.699, 11.228], [2.778, 10.134, 8.147], [4.771, 8.748, 17.677], [1.266, 2.675, 8.037], [3.678, 4.028, 8.348], [6.469, 0.862, 6.651], [4.194, 4.297, 9.832], [3.506, 0.059, 15.717], [7.382, 2.631, 12.703], [7.447, 4.266, 7.911], [7.717, 10.283, 6.595], [4.834, 8.659, 7.36], [3.55, 8.438, 5.067], [7.469, 0.781, 9.347], [1.484, 5.181, 6.757], [7.299, 7.582, 7.345], [1.716, 0.905, 13.117], [8.041, 9.767, 9.051], [10.042, 1.101, 15.723], [5.354, 0.035, 5.726], [4.035, 8.337, 12.457], [2.321, 7.546, 5.689], [7.405, 5.907, 15.535], [0.363, 3.979, 16.739], [3.665, 4.366, 23.882], [6.11, 7.861, 23.93], [10.114, 6.241, 15.49], [6.43, 6.109, 22.117], [7.547, 0.861, 22.397], [4.709, 7.541, 16.538], [3.709, 6.106, 21.921], [7.802, 1.105, 20.152], [1.947, 7.673, 20.388], [8.964, 9.608, 21.921], [7.548, 4.36, 22.403], [8.918, 7.861, 23.878], [3.664, 0.862, 23.873], [2.299, 7.858, 22.399], [6.105, 0.856, 23.922], [8.81, 4.873, 16.541], [10.321, 4.58, 19.746], [4.528, 0.574, 14.554], [3.456, 2.465, 19.783], [8.637, 6.196, 18.216], [8.912, 0.863, 23.874], [5.583, 3.446, 15.601], [9.841, 6.74, 19.776], [10.212, 6.109, 23.506], [2.417, 0.75, 20.209], [2.299, 4.36, 22.404], [4.964, 9.607, 23.501], [6.429, 2.611, 22.115], [1.184, 9.61, 22.119], [1.259, 4.911, 15.079], [5.083, 2.216, 18.884], [6.109, 4.356, 23.933], [6.182, 8.458, 14.164], [8.958, 2.614, 21.921], [4.961, 6.107, 23.509], [2.295, 0.861, 22.402], [3.708, 2.617, 21.923], [6.87, 5.87, 19.257], [7.55, 7.858, 22.403], [1.339, 4.572, 18.449], [1.18, 6.108, 22.112], [5.256, 6.793, 19.828], [3.19, 5.482, 17.9], [7.944, 7.578, 20.205], [8.931, 2.761, 19.74], [8.916, 4.366, 23.879], [3.712, 9.606, 21.917], [1.178, 2.609, 22.112], [10.235, 8.762, 19.425], [0.804, 6.56, 18.194], [2.667, 4.434, 20.195], [7.557, 4.338, 20.306], [0.916, 1.484, 17.197], [2.282, 6.703, 14.956], [10.211, 9.608, 23.508], [3.429, 6.47, 19.674], [0.86, 7.857, 23.929], [0.855, 0.861, 23.931], [4.961, 2.609, 23.508], [0.87, 3.479, 13.864], [0.859, 4.357, 23.929], [10.327, 1.659, 18.854], [3.668, 7.86, 23.871], [1.672, 9.473, 19.495], [10.21, 2.61, 23.506], [4.174, 7.712, 14.452], [2.241, 2.721, 18.205], [4.568, 5.15, 16.337], [6.435, 9.608, 22.109], [8.958, 6.111, 21.921], [6.439, 2.278, 17.261], [9.661, 7.345, 10.863], [3.221, 2.415, 13.77], [8.261, 3.329, 17.872], [8.282, 6.003, 12.663], [3.012, 4.082, 15.479], [1.298, 10.033, 17.598], [2.507, 1.317, 15.846], [4.935, 5.905, 14.49], [6.113, 10.412, 13.275], [8.19, 7.476, 14.468], [9.496, 2.238, 13.784], [0.984, 7.984, 16.316], [2.802, 9.159, 15.295], [6.19, 8.875, 18.383], [8.49, 3.614, 15.0], [7.881, 0.332, 17.097], [8.038, 9.65, 19.217], [8.043, 0.321, 14.362], [6.609, 4.447, 13.901]]}, "structure_after_r2SCAN": {"cell_angstrom": [10.5, 10.5, 29.0], "elements": "Si Si O O Si O O Si O Si Si Si O O O O Si Si O O O O Si O O O O O Si O Si O O O O O Si O Si O Si O O O O O O O O O Si O Si Si Si Si O Si O O O O O Si Si O O O O O O Si O O O O O O Hf O O O O O Hf O O Hf O Hf O O Hf O O O Hf Hf O Hf Hf O O Hf O O O O Hf Hf O Hf Hf Hf O O O O Hf O O O O O O O Hf O Hf Hf O O Hf O O O O Hf Hf Hf O Hf O O Sm O Dy O O O O O O Dy Dy Dy Dy O O O O Sm O Dy", "tags": "10011110111001011101001010100101101010011100011111101000111000010011101011221221211222222111112112122221121222212121111222111111212221212121112211111111111111111111", "positions_angstrom": [[9.178, 5.84, 11.26], [10.06, 7.42, 6.166], [2.42, 7.739, 7.304], [3.658, 8.133, 9.675], [8.717, -0.132, 15.533], [0.705, 3.478, 9.358], [4.739, 3.997, 12.389], [6.4, 3.985, 6.712], [6.95, 0.715, 10.87], [1.059, 0.764, 11.771], [6.292, 2.183, 11.469], [7.18, 6.887, 5.859], [9.618, 8.591, 7.217], [10.506, 9.953, 11.78], [2.889, 2.609, 8.228], [0.558, 9.208, 9.362], [0.772, 3.588, 10.99], [7.716, 3.651, 9.388], [6.654, 5.325, 5.769], [0.053, 4.985, 11.391], [2.307, 5.9, 5.508], [6.117, 7.909, 5.129], [3.703, 4.589, 11.335], [0.992, 3.598, 6.702], [2.311, 3.717, 11.54], [8.722, 7.001, 5.3], [3.473, 6.176, 11.537], [6.251, 1.048, 8.276], [8.091, 9.01, 7.582], [5.013, 1.51, 12.16], [3.432, 8.661, 8.154], [1.964, 0.61, 10.429], [9.393, 8.868, 15.565], [0.709, 1.144, 8.15], [6.369, 3.194, 10.19], [4.889, 4.062, 7.281], [0.277, 8.597, 10.853], [2.571, 5.163, 7.983], [4.986, 8.916, 5.754], [1.648, 7.957, 11.4], [1.471, 10.51, 9.007], [5.978, 4.707, 17.465], [0.806, 8.001, 5.262], [0.138, 6.085, 6.926], [6.625, 2.439, 6.131], [4.446, 10.036, 16.9], [8.433, 2.142, 9.221], [3.382, 8.276, 18.462], [0.101, 2.135, 11.492], [8.395, 4.919, 10.142], [3.241, 7.746, 11.206], [2.778, 10.134, 8.147], [4.728, 8.519, 17.506], [1.266, 2.675, 8.037], [3.678, 4.028, 8.348], [6.469, 0.862, 6.651], [4.174, 4.396, 9.809], [3.519, -0.096, 15.61], [7.408, 2.726, 12.502], [7.447, 4.266, 7.911], [7.717, 10.283, 6.595], [4.834, 8.659, 7.36], [3.55, 8.438, 5.067], [7.482, 0.782, 9.332], [1.484, 5.181, 6.757], [7.299, 7.582, 7.345], [1.873, 1.032, 13.076], [8.047, 9.764, 9.04], [9.961, 0.973, 15.473], [5.354, 0.035, 5.726], [4.084, 8.539, 12.343], [2.321, 7.546, 5.689], [7.343, 5.787, 15.351], [0.241, 3.864, 16.518], [3.618, 4.216, 23.669], [6.063, 7.71, 23.716], [9.998, 6.146, 15.356], [6.383, 5.958, 21.904], [7.5, 0.71, 22.184], [4.562, 7.329, 16.352], [3.662, 5.955, 21.708], [7.708, 0.988, 19.955], [1.883, 7.514, 20.188], [8.917, 9.458, 21.707], [7.5, 4.21, 22.19], [8.871, 7.711, 23.665], [3.617, 0.711, 23.659], [2.251, 7.708, 22.186], [6.058, 0.706, 23.709], [8.718, 4.711, 16.378], [10.276, 4.414, 19.534], [4.598, 0.399, 14.482], [3.359, 2.32, 19.57], [8.589, 6.036, 18.002], [8.864, 0.712, 23.661], [5.298, 3.258, 15.244], [9.778, 6.568, 19.584], [10.165, 5.958, 23.293], [2.364, 0.586, 19.996], [2.252, 4.21, 22.19], [4.916, 9.456, 23.288], [6.382, 2.46, 21.902], [1.137, 9.459, 21.906], [1.09, 4.864, 14.843], [4.948, 2.139, 18.607], [6.062, 4.205, 23.72], [6.095, 8.236, 14.058], [8.91, 2.464, 21.708], [4.914, 5.957, 23.296], [2.248, 0.71, 22.189], [3.661, 2.466, 21.71], [6.81, 5.704, 19.006], [7.503, 7.708, 22.19], [1.258, 4.427, 18.21], [1.132, 5.958, 21.899], [5.176, 6.548, 19.586], [3.134, 5.286, 17.716], [7.893, 7.382, 19.993], [8.879, 2.592, 19.542], [8.869, 4.216, 23.666], [3.664, 9.456, 21.704], [1.131, 2.459, 21.899], [10.209, 8.565, 19.21], [0.78, 6.421, 17.973], [2.588, 4.279, 19.989], [7.496, 4.201, 20.087], [0.839, 1.292, 16.986], [2.137, 6.643, 14.682], [10.164, 9.458, 23.295], [3.344, 6.278, 19.503], [0.813, 7.706, 23.716], [0.807, 0.71, 23.718], [4.913, 2.459, 23.295], [0.327, 3.643, 13.617], [0.812, 4.206, 23.716], [10.191, 1.381, 18.612], [3.62, 7.709, 23.658], [1.646, 9.306, 19.3], [10.162, 2.459, 23.293], [4.092, 7.573, 14.309], [2.073, 2.553, 18.037], [4.44, 4.99, 16.153], [6.387, 9.457, 21.896], [8.91, 5.96, 21.708], [6.387, 2.148, 16.935], [9.632, 7.418, 10.876], [3.544, 2.346, 13.828], [8.229, 3.185, 17.725], [8.261, 5.973, 12.586], [2.819, 3.988, 15.257], [1.262, 9.862, 17.395], [2.567, 1.187, 15.777], [4.794, 5.758, 14.32], [5.936, 10.105, 13.001], [8.143, 7.398, 14.36], [9.278, 2.158, 13.629], [0.915, 7.879, 16.142], [2.776, 9.044, 15.144], [6.193, 8.52, 18.113], [8.129, 3.319, 15.018], [7.797, 0.174, 16.82], [8.041, 9.518, 18.97], [7.933, 0.095, 14.098], [6.559, 4.429, 13.756]]}, "notes_on_the_results": {"known_limit": "Where our DFT code holds a lanthanide's 4f shell in the core, it uses pslibrary's PAW files with an added f projector. That projector was set by agreement with VASP, so a repeat in VASP isn't wholly independent. "}, "run_times": ["melt and quench of 2 cells with the learned potential PET-MAD, 64 runs (164 atoms): 2,102 to 5,793 s each on 4 vCPUs (AMD EPYC, Intel Xeon).", "r²SCAN relaxation in our DFT code, 128 runs (164 atoms): 162 to 1,256 s each on 16 vCPUs (AMD EPYC, Intel Xeon).", "HSE06 single point in our DFT code, 4 runs (164 atoms): 432 to 1,277 s each on 16 vCPUs (AMD EPYC, Intel Xeon)."]}